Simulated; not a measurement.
{"formula": "CsRbMn2Cl6", "space_group": "P6_3/mmc", "property": "magnetic ground state among collinear orders", "method": {"name": "r²SCAN+U+rVV10 (U = 1.7 eV on Mn)", "program": "dft", "known_error": "On oxides and halides with a U in our tests, it told rightly whether a magnet has a net moment or is an antiferromagnet in 158 of 184, missed measured ordered moments by 0.3 μB on average, and gave an order to 10 of 11 that really have none. Its competing phases and elements may have used any of our builds. Put on one zero, their energies agreed within 0.13 meV per atom in nine of ten, but about one magnetic run in fifty ended in another state."}, "notes": ["The moments are spins alone, and a site's is that within a sphere whose radius is about 0.4 of its atom's shortest bond.", "A label such as Mn1 counts that element's sites, in the structure's order.", "In our tests on five chlorides and bromides, the gap in r²SCAN with a U was up to 1.5 eV too narrow."], "caution": "Some of these results are doubtful; see the notes after them.", "structure": {"cell": {"a": 14.351, "c": 11.976}, "sites": [["Cs", "2c", "1/3", "2/3", 0.25], ["Cs", "6g", 0.5, 0, 0], ["Rb", "2a", 0, 0, 0], ["Rb", "6h", 0.8342, 0.6684, 0.25], ["Mn", "4f", "1/3", "2/3", 0.618], ["Mn", "12k", 0.1657, 0.3314, 0.1183], ["Cl", "6h", 0.0851, 0.1702, 0.25], ["Cl", "6h", 0.5864, 0.1728, 0.25], ["Cl", "12i", 0.2465, 0, 0], ["Cl", "12j", 0.0839, 0.4102, 0.25], ["Cl", "12k", 0.249, 0.498, 0.5016]], "relaxed_in": "r²SCAN+U+rVV10 (U = 1.7 eV on Mn)", "starting_structure": "a calculated one from the Materials Project"}, "values": {"magnetic_order": "antiferromagnetic", "kind_of_order_is_decided_in_this_method": true, "net_moment_μB_per_formula_unit": 0.0, "site_moments_μB": {"Mn1": [4.46, -4.46], "Mn2": [4.45, -4.45]}, "list_of_orders": [{"order": "the ground state's order (spins opposed in all of the Mn2–Mn2 pairs at 3.15 Å, all of the Mn1–Mn1 pairs at 3.16 Å, all of the Mn2–Mn2 pairs at 5.00 Å, all of the Mn1–Mn2 pairs at 5.04 Å and none at 7.18 Å)", "energy_meV_per_magnetic_atom": -32}, {"order": "spins opposed in all of the Mn2–Mn2 pairs at 3.15 Å, all of the Mn1–Mn1 pairs at 3.16 Å, 2/3 of the Mn2–Mn2 pairs at 5.00 Å, all of the Mn1–Mn2 pairs at 5.04 Å and 1/3 at 7.18 Å", "energy_meV_per_magnetic_atom": -29}, {"order": "spins opposed in all of the Mn2–Mn2 pairs at 3.15 Å, all of the Mn1–Mn1 pairs at 3.16 Å, 2/3 of the Mn2–Mn2 pairs at 5.00 Å, 5/6 of the Mn1–Mn2 pairs at 5.04 Å and 1/6 at 7.18 Å", "energy_meV_per_magnetic_atom": -27}, {"order": "parallel spins", "energy_meV_per_magnetic_atom": 0}]}, "ground_state": {"method": "r²SCAN+U+rVV10", "program": "dft", "energy_above_hull_meV_per_atom": 0}, "notes_on_the_results": {"notes": ["By their coarse meshes of k-points, the list's energies can be several meV off.", "Spins are opposed in all of the Mn2–Mn2 pairs at 3.15 Å and in all of the Mn1–Mn1 pairs at 3.16 Å. The spins form alternating (001) layers, 2.8 to 3.2 Å apart. The pairs that Cl bridges at over 140° are Mn–Cl–Mn at 5.00 Å (179°) and 5.04 Å (179°), all opposed.", "This is the lowest state found from 66 collinear starts. The list's distances and energies, per Mn, are from rougher runs with fewer k-points, on the structure relaxed from parallel spins. With the full k-points, and relaxed only where that promised a gain, this state lies 32 meV per Mn below parallel spins. Relaxing this order promised next to no gain, so its structure is the one to which the parallel start relaxed. The list leaves out further states, from −26 up."]}}